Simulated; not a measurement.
{"formula": "RhCu3Al6", "space_group": "P3m1", "property": "orbital make-up of the electronic states", "method": {"name": "r²SCAN, with Löwdin's projections of the states", "program": "our DFT code", "known_error": "In our tests on 61 crystals, our DFT code and VASP agreed within 0.05 eV on a centre and 1 point on a share nine times in ten, but another choice of orbitals often changes a share by 10 to 60% of itself, and typically moves a centre by 0.1 eV, or by 0.3 for an early metal's d and 0.7 for a metal's p."}, "notes": ["Our DFT code projects the states on free atoms' orbitals, made orthogonal by Löwdin's method, and our own script averages over energy, so counts and shares are approximate.", "A shell's centre is the mean energy of the middle 80% of its filled states, over all its element's atoms, and its marks are the means around their 10% and 90% points. Its count includes its share of the bonds, so a formally empty shell has one too.", "Energies are from the Fermi level, and states are counted down to −12 eV, or −17 for Al 3p. A shell may have gaps between its marks, so its centre is a mean and needn't be a level. Weight in a distant band can pull a mark far out, and the centre too.", "Densities of states are of both spins, and are converged to about 5%, except beside narrow peaks and in dips. Those at the Fermi level are averaged over about 0.1 eV, so beside a steep edge they take in its tail.", "The rest of the states lies in shells that aren't named, such as most elements' outer s, or in no orbital, as between the atoms. Most metals' empty p shells aren't projected on, so their neighbours' counts and shares take in part of that weight."], "structure": {"cell": {"a": 4.138, "c": 9.976}, "sites": [["Rh", "1a", 0, 0, 0], ["Cu", "1a", 0, 0, 0.4966], ["Cu", "1b", "1/3", "2/3", 0.1514], ["Cu", "1b", "1/3", "2/3", 0.6449], ["Al", "1a", 0, 0, 0.2497], ["Al", "1a", 0, 0, 0.7511], ["Al", "1b", "1/3", "2/3", 0.3948], ["Al", "1b", "1/3", "2/3", 0.8954], ["Al", "1c", "2/3", "1/3", 0.053], ["Al", "1c", "2/3", "1/3", 0.5743]], "relaxed_in": "r²SCAN", "starting_structure": "a calculated one, made by putting other elements into a structure from the Materials Project or the Crystallography Open Database and relaxing it with the learned potential PET-OMat"}, "values": {"filled_shells": {"Rh 4d": {"electrons_per_atom": 8.6, "centre_eV": -3.69, "lower_mark_eV": -5.8, "upper_mark_eV": -1.9}, "Cu 3d": {"electrons_per_atom": 9.7, "centre_eV": -4.47, "lower_mark_eV": -5.6, "upper_mark_eV": -3.4}, "Al 3p": {"electrons_per_atom": 2.3, "centre_eV": -4.16, "lower_mark_eV": -8.2, "upper_mark_eV": -1.1}}, "states_at_the_fermi_level_per_eV_per_atom": 0.16, "mean_states_per_eV_per_atom_in_ranges_from_the_fermi_level": {"−1.5 to 0 eV": 0.23, "−0.3 to 0 eV": 0.16, "0 to 0.3 eV": 0.17, "0 to 1.5 eV": 0.25}, "shares_at_the_fermi_level_percent": {"Al 3p": 61, "Rh 4d": 10, "Cu 3d": 8, "the rest": 21}, "states_at_the_fermi_level_per_eV_per_atom_of_its_element": {"Rh 4d": 0.17, "Cu 3d": 0.042, "Al 3p": 0.16}}, "ground_state": {"method": "r²SCAN", "program": "our DFT code", "energy_above_hull_meV_per_atom": 0, "magnetic_order": "none"}, "notes_on_the_results": {"notes": ["Within 1.5 eV of the Fermi level the density of states, per eV and atom and averaged over about 0.1 eV, is highest (0.37) at the lower end of that range. Within 1.5 eV of the Fermi level it is lowest (0.16) at −0.05 eV."]}, "run_times": {"this_property": ["Our DFT code, r²SCAN single point with density of states (10 atoms, 400 k-points, 2,268-point k-mesh for the density of states): 28 s on 16 vCPUs (AMD EPYC)."]}}